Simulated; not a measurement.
{"formula": "Cs3Sb2I9", "space_group": "P-3m1", "property": "relaxed structure and ground state", "method": {"name": "SCAN", "program": "VASP 6.6.1", "in_general": "The crystal is relaxed with density functional theory in VASP, a plane-wave PAW code, using SCAN, a meta-GGA functional, with spin. DFT starts from a learned potential's guess (PET-MAD or PET-OMat) where that lies near the starting structure, and from the starting structure too where the guess goes far. A few collinear magnetic orders are tried wherever a moment survives, and the relaxation keeps the starting symmetry unless such an order lowers it. All this is at 0 K, for perfectly ordered crystals, without zero-point energy, spin–orbit coupling, a Hubbard U or long-range dispersion forces. VASP gives the energies, forces and stresses, and our own optimiser moves the atoms and the cell, with the stress corrected for the finite cutoff.", "caveats": ["Spin–orbit coupling, which is left out, may narrow this gap. In our tests on 207 iodides, pooled over methods from PBE and r²SCAN to hybrids and G₀W₀, it took 0.2 eV off the gap in the median, and up to 0.5."]}, "values": {"volume_Å3_per_atom": 46.56, "density_g_per_cm3": 4.55, "formation_energy_eV_per_atom": -0.994, "band_gap_eV": 1.52, "least_direct_gap_eV": 1.55, "magnetic_order": "none"}, "structure": {"cell": {"a": 8.484, "c": 10.456}, "sites": [["Cs", "1a", 0, 0, 0], ["Cs", "2d", "1/3", "2/3", 0.3304], ["Sb", "2d", "1/3", "2/3", 0.813], ["I", "3e", 0.5, 0, 0], ["I", "6i", 0.167, 0.833, 0.6632]], "relaxed_in": "SCAN", "starting_structure": "a measured one from the Crystallography Open Database", "before_relaxation": {"space_group": "P-3m1", "cell": {"a": 8.435, "c": 10.39}, "sites": [["Cs", "1a", 0, 0, 0], ["Cs", "2d", "1/3", "2/3", 0.3257], ["Sb", "2d", "1/3", "2/3", 0.8096], ["I", "3e", 0.5, 0, 0], ["I", "6i", 0.1677, 0.8323, 0.6608]]}}, "measured": ["Measured at an unlisted temperature: a = 8.435 Å and c = 10.390 Å (Zhurnal Strukturnoi Khimii 40, 705, 1999; COD 1520793). The relaxed volume is 1.8% larger. In the measured cell, the relaxed fractional coordinates put every atom within 0.05 Å of its measured place."], "notes_on_the_results": {"notes": ["Relaxed Cs₃Sb₂I₉: space group P-3m1, 14 atoms in the primitive cell, 46.56 Å³ per atom, 4.55 g/cm³", "Neighbours: Cs1 has 12 I (6 at 4.24 and 6 at 4.29 Å) [CsI₁₂ cuboctahedron]. Cs2 has 12 I (3 at 4.23, 6 at 4.24 and 3 at 4.25 Å) [CsI₁₂ cuboctahedron]. Sb has 6 I (3 at 2.90 and 3 at 3.13 Å) [SbI₆ octahedron, angles 85 to 94°]. I1 has 2 Sb at 3.13 Å (180° apart) and 4 Cs (2 at 4.23 and 2 at 4.24 Å). I2 has 1 Sb at 2.90 Å and 4 Cs (2 at 4.24, 1 at 4.25 and 1 at 4.29 Å).", "Formation energy: −0.994 eV per atom, from bcc Cs (space group Im-3m), rhombohedral Sb (space group R-3m) and solid I₂ (space group Cmce).", "Magnetism: no moments survive from a start with parallel spins.", "Band gap (SCAN): 1.52 eV, indirect, from a point near k = (0.13, 0.07, 0) to Γ. At their nearest, the two edges' k-points lie 0.15 Å⁻¹ apart. The least direct gap is 1.55 eV, at Γ. Spin–orbit coupling, which is left out, may narrow this gap. In our tests on 207 iodides, pooled over methods from PBE and r²SCAN to hybrids and G₀W₀, it took 0.2 eV off the gap in the median, and up to 0.5. Here k is in the reciprocal axes of the conventional cell."]}, "run_times": {"this_calculation": ["VASP, SCAN single point (14 atoms, 9 k-points, spin-polarised, light settings): 6.5 min on 4 vCPUs (AMD EPYC).", "The learned potential PET-OMat, finite-difference Hessian to precondition DFT's relaxation, 2 runs (14 atoms): 8 to 9 s each on 4 vCPUs (AMD EPYC).", "VASP, SCAN relaxation, 2 runs (14 atoms): 5.7 min (36 k-points, 3 steps) and 5.8 min (9 k-points, 5 steps) on 16 vCPUs (AMD EPYC).", "VASP, SCAN single point with band energies (14 atoms, 18 k-points, bands at 79 k-points): 11 min on 16 vCPUs (AMD EPYC).", "Together these used 6.6 vCPU-hours."]}}